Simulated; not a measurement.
{"formula": "La8CoIrPt2", "space_group": "P2/m", "property": "magnetic ground state among collinear orders", "method": {"name": "r²SCAN", "program": "dft", "known_error": "On metals of V to Ni other than oxides and halides in our tests, it told rightly whether a magnet has a net moment or is an antiferromagnet in 82 of 96, made strong magnets' net moments 14% too large on average, and gave moments to 13 of 22 that have no magnetic order. Its competing phases and elements may have used any of our builds. Put on one zero, their energies agreed within 0.13 meV per atom in nine of ten, but about one magnetic run in fifty ended in another state."}, "notes": ["The values leave out spin–orbit coupling.", "r²SCAN puts the magnetic metals Cr, Fe and Co too low in energy beside many of their compounds, so one that has been made can seem unstable, most of all where that element is among its competing phases."], "values": {"magnetic_order": "none", "kind_of_order_is_decided_in_this_method": true, "net_moment_μB_per_formula_unit": 0.0}, "structure": {"cell": {"a": 6.477, "b": 8.661, "c": 6.955, "beta": 91.5}, "sites": [["La", "2m", 0.3714, 0, 0.2486], ["La", "2n", 0.3772, 0.5, 0.2497], ["La", "4o", 0.1277, 0.2411, 0.7765], ["Co", "1a", 0, 0, 0], ["Ir", "1b", 0, 0.5, 0], ["Pt", "2l", 0.5, 0.2494, 0.5]], "relaxed_in": "r²SCAN", "starting_structure": "a calculated one from the Alexandria database"}, "ground_state": {"method": "r²SCAN", "program": "dft", "energy_above_hull_meV_per_atom": 79}, "notes_on_the_results": {"notes": ["No lower state came from starting with parallel or opposed spins."]}}